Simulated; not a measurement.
{"capacitor": "A film of wurtzite Al₀.₆₇Sc₀.₃₃N (0001), 8 cation planes thick, at the polar bulk's lattice, between Pt(111) electrodes, with 1/3 O added for each outermost cation at the top face", "model": "It's a periodic stack at 0 K, which starts as one domain with abrupt, coherent interfaces, though the search may move their outermost anions. One slab of the electrode joins the film's top to the next image's bottom, which shorts the capacitor. The cell's area is 27.6 Å², each plane has 3 of the film's cations, and the electrodes are strained onto it. The alloy is one ordered arrangement, with the same composition in every layer, and its rarer cations in zigzag chains of neighbours across the film, so its gap can differ from a random alloy's. Unless a change is named, the film starts stoichiometric, in whole bilayers. Polarisation is counted from the flat, layered form's, so it points to the metal-polar face.", "method": "Plane-wave PAW DFT in VASP 6.6.1 at 520 eV, with 6 irreducible k-points, Gaussian smearing of 0.15 eV and no spin. For each face the learned potential PET-MAD proposed structures, from a basin-hopping search of the registry and the outermost atoms' places, at one orientation of the electrode. Where it found several low ones, they were ranked by three DFT steps each, in a film of 6 cation planes whose middle was held as in the bulk. The whole stack's atoms and its third cell vector were then relaxed in r²SCAN+rVV10, with PET-MAD proposing the steps. Every other method is a single point on that structure. A barrier is the distance from the Fermi level to the film's band edge, extrapolated to its outermost cations along the straight line of the electrostatic potential at its middle's atoms, whose slope is the field. In a polar (001) fluorite that line is fitted with a tail from each face, which falls to 31% a plane, so its field is the one that the middle would have without the faces' distortions. r²SCAN+rVV10's edges are those of a crystal that repeats the film's middle, on a Γ-centred mesh and without spin–orbit coupling. Each other method's edges are those, moved by its difference from r²SCAN+rVV10 in the bulk. r²SCAN+rVV10, PBEsol, LDA and RPBE, whose gaps are too small, are each self-consistent in the whole stack, as is TASK, whose gap is wider. The values with HSE06's edges keep r²SCAN+rVV10's potential and Fermi level in the stack. The polarisation is the Berry phase of the crystal that repeats the middle, and the displacement field adds the electrons' response to the film's field, by PBEsol's optical permittivity. A layer's offset is null where it lacks a fifth or more of the bulk's anions. A contact is a pair within 1.2 times the sum of its covalent radii, and isn't a bond where anions lie between two metals.", "known_errors": "These ideal interfaces miss our marks against measured ones, which are rough, oxidised and full of defects. Our 52 barriers with HSE06's edges are a mean of 0.6 eV (28%) off, counting three that we couldn't calculate as wholly wrong, and their changes between electrodes 0.47 eV (94%), with 71% of signs right. In GaN the Fermi level always came out too near the valence band, by up to 1.2 eV. In our own tests, HSE06 in the whole stack differed from its edges alone by a mean of 0.15 eV, and by up to 0.7 (25%). An electrode twice as thick moved two stacks' barriers by up to 0.07 eV (3%), and Quantum ESPRESSO matched VASP's PBEsol barriers to a mean of 0.01 eV (under 1%). The barriers' changes on switching also miss our mark. Eight are a mean of 0.7 eV (130%) from measured ones, which is worse than guessing no change. SrRuO₃'s screening length on BaTiO₃ is 2.1 and 3.4 times two measured ones. An electrode twice as thick moved two stacks' changes by 0.05 eV (14 and 10%). The four built-in voltages that we checked against measurements were a mean of 1.3 V (about 190%) off, and two had the wrong sign. These energies have no measured values to be checked against. Faces of nearly the same energy can have very different barriers, and the search can miss a lower one. Between HfO₂, Hf₀.₅Zr₀.₅O₂ and ZrO₂ on one electrode, beyond the usual shift between those films, 30% of the barriers differed by over 0.25 eV (14% of their mean), and the worst by 2.5 eV, which can reverse the change on switching. So such a difference may come from the face that was found, and not from the film or electrode.", "numerical_checks": {"polarised_upwards": "The relaxation took 3 DFT points, and left a largest force of 0.028 eV/Å. A single point with spin kept some moments, but changed the energy by under 0.005 eV a cell, which is too little to tell whether the stack is magnetic. A finer k-mesh moves PBEsol's barriers by up to 0.006 eV (0.2% of its gap), and the voltage across the film from -0.635 to -0.625 V (by 2%).", "polarised_downwards": "The relaxation took 5 DFT points, and left a largest force of 0.025 eV/Å. A single point with spin ended with moments of up to 0.29 µB, on Pt, and an energy 0.022 eV a cell lower. A finer k-mesh moves PBEsol's barriers by up to 0.010 eV (0.4% of its gap), and the voltage across the film from -0.641 to -0.624 V (by 3%). Spin moves r²SCAN+rVV10's barriers by up to 0.002 eV (0.1% of its gap), and the voltage across the film from -0.718 to -0.718 V (by 0%)."}, "doubts": ["Some of these results are doubtful; see the notes after them."], "the_film's_bulk": {"lattice": "stress-free", "atoms_in_its_cell": 12, "that_cell's_r²SCAN+rVV10_edges_A": [5.636, 5.657, 4.96], "angles_deg": [90.0, 90.0, 119.9], "gaps_eV": {"r²SCAN+rVV10": 3.28, "PBEsol": 2.8, "LDA": 2.75, "RPBE": 2.94, "TASK": 3.93, "HSE06": 4.2}, "the_polar_phase's_r²SCAN+rVV10_polarisation_across_the_film_uC_per_cm2": 106.3, "its_PBEsol_optical_permittivity": 5.7}, "the_electrodes": {"crystal": "fcc Pt", "face": "Pt(111)", "r²SCAN+rVV10_bulk_a_b_c_A": [3.935, 3.935, 3.935], "principal_strains_to_fit_the_film_percent": [1.8, 1.3], "atomic_planes": 5, "atoms_in_its_first_plane": {"Pt": 4}}, "on_switching": {"about": "Each polarity has its own lowest interfaces, so these include any change in their bonding or registry, which a real electrode may not follow. The effective screening length is ε₀ times the barrier's change over the displacement field's, and is negative where that bonding outweighs the imperfect screening.", "the_bottom_electrode": {"electron_barrier_with_the_polarisation_pointing_away_less_towards_it_eV": {"r²SCAN+rVV10": -0.57, "PBEsol": -0.55, "LDA": -0.53, "RPBE": -0.55, "TASK": -0.59, "the_methods_agree_in_sign": "yes", "PBEsol_on_a_finer_k-mesh": -0.54, "r²SCAN+rVV10_with_spin": -0.57}, "r²SCAN+rVV10_effective_screening_length_A": -0.024}, "the_top_electrode": {"electron_barrier_with_the_polarisation_pointing_away_less_towards_it_eV": {"r²SCAN+rVV10": 0.58, "PBEsol": 0.54, "LDA": 0.55, "RPBE": 0.55, "TASK": 0.63, "the_methods_agree_in_sign": "yes", "PBEsol_on_a_finer_k-mesh": 0.54, "r²SCAN+rVV10_with_spin": 0.58}, "r²SCAN+rVV10_effective_screening_length_A": 0.024}, "built-in_voltage_as_the_top's_electron_barrier_less_the_bottom's_interpolated_to_no_displacement_field_V": {"r²SCAN+rVV10": -0.72, "PBEsol": -0.64, "LDA": -0.64, "RPBE": -0.65, "TASK": -0.82, "the_methods_agree_in_sign": "yes"}, "mean_of_the_two_electron_barriers_upwards_less_downwards_eV": {"r²SCAN+rVV10": -0.58, "PBEsol": -0.54, "LDA": -0.54, "RPBE": -0.55, "TASK": -0.61, "the_methods_agree_in_sign": "yes"}, "energy_polarised_upwards_less_downwards_J_per_m2": {"r²SCAN+rVV10": -0.09, "PBEsol": 0.04, "LDA": -0.03, "RPBE": 0.19, "the_methods_agree_in_sign": "no", "PBEsol_on_a_finer_k-mesh": 0.04, "r²SCAN+rVV10_with_spin": -0.07}, "r²SCAN+rVV10_voltage_on_the_top_electrode_that_would_make_both_equally_stable_to_first_order_V": 0.04}, "what_the_change_does": {"about": "These are against the same capacitor with no change. The changed face was searched afresh, so they include any change in its reconstruction or registry, which can outweigh a small change's own effect. The O comes from O₂ at 0 K, with no zero-point energy or correction of the molecule's binding.", "without_the_change": "It stays polar, with 102% of the bulk's polarisation across its middle.", "polarised_upwards": {"outcome": "It stays polar, with 95% of the bulk's polarisation across its middle.", "shift_of_the_top's_electron_barrier_eV": {"r²SCAN+rVV10": -1.29, "PBEsol": -1.17, "LDA": -1.16, "RPBE": -1.18, "TASK": -1.43, "the_methods_agree_in_sign": "yes"}, "energy_of_the_change_eV_for_each_atom_added": {"r²SCAN+rVV10": -3.11, "PBEsol": -2.94, "LDA": -3.47, "RPBE": -2.17, "the_methods_agree_in_sign": "yes", "PBEsol_on_a_finer_k-mesh": -2.93, "r²SCAN+rVV10_with_spin": -3.1}}, "polarised_downwards": {"outcome": "It stays polar, with 104% of the bulk's polarisation across its middle.", "shift_of_the_top's_electron_barrier_eV": {"r²SCAN+rVV10": -0.36, "PBEsol": -0.29, "LDA": -0.3, "RPBE": -0.31, "TASK": -0.43, "the_methods_agree_in_sign": "yes"}, "energy_of_the_change_eV_for_each_atom_added": {"r²SCAN+rVV10": -2.96, "PBEsol": -3.01, "LDA": -3.43, "RPBE": -2.49, "the_methods_agree_in_sign": "yes", "PBEsol_on_a_finer_k-mesh": -3.0, "r²SCAN+rVV10_with_spin": -2.97}}}, "polarised_upwards": {"outcome": "It stays polar, with 95% of the bulk's polarisation across its middle.", "between_the_outermost_cation_planes_A": 17.4, "barriers_at_the_bottom_and_top_eV": {"HSE06's edges on r²SCAN+rVV10's line-up": {"for_electrons": [2.0, 1.27], "for_holes": [1.97, 2.69]}, "r²SCAN+rVV10": {"for_electrons": [1.66, 0.93], "for_holes": [1.39, 2.12]}, "PBEsol": {"for_electrons": [1.35, 0.72], "for_holes": [1.21, 1.85]}, "LDA": {"for_electrons": [1.32, 0.67], "for_holes": [1.2, 1.85]}, "RPBE": {"for_electrons": [1.45, 0.8], "for_holes": [1.26, 1.91]}, "TASK": {"for_electrons": [2.14, 1.3], "for_holes": [1.56, 2.39]}, "PBEsol_on_a_finer_k-mesh": {"for_electrons": [1.35, 0.72], "for_holes": [1.22, 1.84]}}, "upward_field_in_the_film_MV_per_cm": {"r²SCAN+rVV10": -4.2, "PBEsol": -3.6, "LDA": -3.7, "RPBE": -3.7, "TASK": -4.8}, "r²SCAN+rVV10_in_the_middle": {"upward_polarisation_of_its_structure_at_no_field_uC_per_cm2": 100.7, "upward_displacement_field_uC_per_cm2": 98.6, "strain_across_the_film_percent": -0.5}, "r²SCAN+rVV10_cation_planes_from_the_bottom": {"height_A": [0.0, 2.5, 4.96, 7.43, 9.9, 12.36, 14.8, 17.4], "cations'_offset_above_their_layer's_anions_A": [0.41, 0.48, 0.48, 0.48, 0.48, 0.47, 0.46, -0.11], "that_offset_in_the_bulk_A": [0.5, 0.5, 0.5, 0.5, 0.5, 0.5, 0.5, 0.5], "states_at_the_Fermi_level_per_eV_and_cation": [0.022, 0.0035, 0.00036, 8.1e-05, 6.3e-05, 0.00023, 0.0018, 0.029], "cations'_mean_Bader_charge_e": [2.23, 2.23, 2.23, 2.23, 2.23, 2.23, 2.23, 2.2]}, "r²SCAN+rVV10_interfaces": {"bottom": {"outermost_cations_to_the_electrode's_first_plane_A": 2.56, "that_plane's_buckling_A": 0.42, "outermost_non-metals'_heights_beyond_those_cations_A": {"N": [0.27, 0.48, 0.48]}, "contacts_from_the_film_to_the_electrode": [{"pair": "N–Pt", "per_nm2": 10.9, "shortest_and_mean_A": [2.09, 2.13]}, {"pair": "Sc–Pt", "per_nm2": 14.5, "shortest_and_mean_A": [2.66, 3.3]}, {"pair": "Al–Pt", "per_nm2": 21.7, "shortest_and_mean_A": [2.99, 3.04]}], "Bader_charge_of_the_electrode's_nearer_half_e_per_nm2": 0.44, "outermost_non-metals'_mean_Bader_charges_e": {"N": -1.84}, "search": "PET-MAD relaxed 192 structures, and DFT tried 4. In J/m² over the chosen one they had 0.00, 0.01, 0.24, 0.23 in r²SCAN+rVV10, roughly, and 0.00, 0.07, 0.19, 0.21 on PET-MAD."}, "top": {"outermost_cations_to_the_electrode's_first_plane_A": 2.58, "that_plane's_buckling_A": 0.14, "outermost_non-metals'_heights_beyond_those_cations_A": {"N": [-0.63, -0.63, 1.58], "O": [-0.69]}, "contacts_from_the_film_to_the_electrode": [{"pair": "N–Pt", "per_nm2": 10.9, "shortest_and_mean_A": [1.98, 1.99]}, {"pair": "Al–Pt", "per_nm2": 3.6, "shortest_and_mean_A": [2.45, 2.45]}, {"pair": "Sc–Pt", "per_nm2": 10.9, "shortest_and_mean_A": [2.82, 2.88]}], "this_face_has_reacted": "The electrode took 1 of the film's N in each cell, against 3 of its cations in a plane.", "Bader_charge_of_the_electrode's_nearer_half_e_per_nm2": -2.75, "outermost_non-metals'_mean_Bader_charges_e": {"N": -1.82, "O": -1.69}, "search": "PET-MAD relaxed 192 structures, and DFT tried 4. In J/m² over the chosen one they had 0.00, 0.12, 0.12, 0.14 in r²SCAN+rVV10, roughly, and 0.00, 0.01, 0.02, 0.09 on PET-MAD."}}, "r²SCAN+rVV10_structure": {"formula": "N24Sc8Al16O1Pt20", "cell_A": [[5.636, 0.0, 0.0], [-2.818, 4.905, 0.0], [1.937, 0.073, 31.624]], "atoms_x_y_z_A": "Pt 2.82 3.24 -4.87; Pt 4.13 0.82 -4.87; Pt 1.39 0.89 -4.84; Pt -0.04 3.30 -4.75; Pt 2.77 4.90 -2.83; Pt 4.28 2.31 -2.50; Pt 1.46 2.58 -2.50; Pt -0.22 4.86 -2.41; N 4.56 1.84 -0.48; N 1.75 3.05 -0.48; N -0.73 4.90 -0.27; Sc 2.76 4.90 -0.17; Al 0.00 3.22 0.09; Al 2.82 1.66 0.09; N 0.08 3.11 1.97; N 2.90 1.78 1.97; N 2.66 4.90 2.10; Sc -0.89 4.90 2.42; Al 4.68 1.66 2.53; Al 1.86 3.23 2.53; N 4.61 1.77 4.42; N 1.79 3.12 4.42; N -0.80 4.90 4.62; Sc 2.75 4.90 4.91; Al 0.01 3.21 4.99; Al 2.83 1.67 4.99; N 0.09 3.11 6.88; N 2.90 1.77 6.88; N 2.67 4.89 7.10; Sc -0.87 4.90 7.36; Al -0.96 1.67 7.46; Al 1.86 3.21 7.47; N 4.61 1.77 9.34; N 1.79 3.11 9.35; N -0.80 4.90 9.58; Sc 2.74 4.90 9.83; Al 0.01 3.20 9.94; Al 2.84 1.68 9.94; N 0.09 3.09 11.82; N 2.93 1.79 11.82; N 2.66 4.90 12.04; Sc -0.86 4.90 12.23; Al 1.86 3.20 12.41; Al -0.96 1.68 12.44; N 1.78 3.08 14.29; N 4.61 1.79 14.36; N -0.75 4.88 14.38; Sc 2.81 4.86 14.68; Al 0.03 3.25 14.83; Al 2.80 1.63 14.89; O 0.09 3.13 16.72; N 2.83 1.75 16.77; N 2.69 4.88 16.78; Al 4.66 1.60 17.16; Al 1.92 3.27 17.45; Sc 1.84 0.04 17.60; N -0.91 1.76 18.98; Pt 1.89 3.38 19.90; Pt -0.94 3.46 20.00; Pt 0.58 0.93 20.00; Pt 3.29 0.88 20.04; Pt 1.91 0.11 22.26; Pt 0.50 2.57 22.32; Pt 3.30 2.57 22.32; Pt 4.73 0.09 22.32; Pt -2.33 4.18 24.55; Pt -0.92 1.73 24.55; Pt 0.50 4.19 24.56; Pt 1.90 1.74 24.57"}}, "polarised_downwards": {"outcome": "It stays polar, with 104% of the bulk's polarisation across its middle.", "between_the_outermost_cation_planes_A": 17.53, "barriers_at_the_bottom_and_top_eV": {"HSE06's edges on r²SCAN+rVV10's line-up": {"for_electrons": [2.57, 1.85], "for_holes": [1.76, 2.48]}, "r²SCAN+rVV10": {"for_electrons": [2.23, 1.51], "for_holes": [1.19, 1.9]}, "PBEsol": {"for_electrons": [1.9, 1.26], "for_holes": [1.03, 1.67]}, "LDA": {"for_electrons": [1.85, 1.22], "for_holes": [1.03, 1.66]}, "RPBE": {"for_electrons": [2.0, 1.35], "for_holes": [1.07, 1.73]}, "TASK": {"for_electrons": [2.73, 1.93], "for_holes": [1.33, 2.13]}, "PBEsol_on_a_finer_k-mesh": {"for_electrons": [1.89, 1.26], "for_holes": [1.04, 1.67]}, "r²SCAN+rVV10_with_spin": {"for_electrons": [2.23, 1.51], "for_holes": [1.19, 1.91]}}, "upward_field_in_the_film_MV_per_cm": {"r²SCAN+rVV10": -4.1, "PBEsol": -3.7, "LDA": -3.6, "RPBE": -3.7, "TASK": -4.5}, "r²SCAN+rVV10_in_the_middle": {"upward_polarisation_of_its_structure_at_no_field_uC_per_cm2": -110.8, "upward_displacement_field_uC_per_cm2": -112.9, "strain_across_the_film_percent": 0.5}, "r²SCAN+rVV10_cation_planes_from_the_bottom": {"height_A": [0.0, 2.54, 5.03, 7.52, 10.01, 12.5, 15.01, 17.53], "cations'_offset_above_their_layer's_anions_A": [-0.58, -0.53, -0.52, -0.52, -0.53, -0.53, -0.54, -0.95], "that_offset_in_the_bulk_A": [-0.5, -0.5, -0.5, -0.5, -0.5, -0.5, -0.5, -0.5], "states_at_the_Fermi_level_per_eV_and_cation": [0.018, 0.0095, 0.00069, 0.00027, 4.4e-05, 0.00018, 0.0017, 0.018], "cations'_mean_Bader_charge_e": [2.18, 2.23, 2.23, 2.23, 2.23, 2.22, 2.23, 2.24]}, "r²SCAN+rVV10_interfaces": {"bottom": {"outermost_cations_to_the_electrode's_first_plane_A": 2.41, "that_plane's_buckling_A": 0.1, "outermost_non-metals'_heights_beyond_those_cations_A": {"N": [-0.63, -0.63, -0.47]}, "contacts_from_the_film_to_the_electrode": [{"pair": "Al–Pt", "per_nm2": 7.2, "shortest_and_mean_A": [2.52, 2.53]}, {"pair": "Sc–Pt", "per_nm2": 14.5, "shortest_and_mean_A": [2.68, 3.12]}], "Bader_charge_of_the_electrode's_nearer_half_e_per_nm2": -5.38, "outermost_non-metals'_mean_Bader_charges_e": {"N": -2.18}, "search": "PET-MAD relaxed 192 structures, and DFT tried 4. In J/m² over the chosen one they had 0.00, 0.02, 0.01, 0.26 in r²SCAN+rVV10, roughly, and 0.00, 0.01, 0.03, 0.30 on PET-MAD."}, "top": {"outermost_cations_to_the_electrode's_first_plane_A": 2.86, "that_plane's_buckling_A": 0.15, "outermost_non-metals'_heights_beyond_those_cations_A": {"N": [0.44, 0.57, 1.84], "O": [-0.08]}, "contacts_from_the_film_to_the_electrode": [{"pair": "N–Pt", "per_nm2": 14.5, "shortest_and_mean_A": [1.99, 2.05]}, {"pair": "Sc–Pt", "per_nm2": 10.9, "shortest_and_mean_A": [2.81, 3.15]}], "bonds_between_non-metals": [{"pair": "N–N", "per_nm2": 3.6, "shortest_and_mean_A": [1.4, 1.4]}], "this_face_has_reacted": "The electrode took 1 of the film's N in each cell, against 3 of its cations in a plane.", "Bader_charge_of_the_electrode's_nearer_half_e_per_nm2": 0.45, "outermost_non-metals'_mean_Bader_charges_e": {"N": -1.27, "O": -1.61}, "search": "PET-MAD relaxed 192 structures, and DFT tried 4. In J/m² over the chosen one they had 0.00, 0.29, 0.29, 0.39 in r²SCAN+rVV10, roughly, and 0.00, 0.17, 0.17, 0.25 on PET-MAD."}}, "r²SCAN+rVV10_structure": {"formula": "N24Sc8Al16O1Pt20", "cell_A": [[5.636, 0.0, 0.0], [-2.818, 4.905, 0.0], [1.264, 0.152, 31.857]], "atoms_x_y_z_A": "Pt -0.25 1.55 -6.97; Pt -1.64 4.02 -6.94; Pt 1.17 4.00 -6.94; Pt 2.59 1.55 -6.91; Pt 1.16 0.75 -4.73; Pt -0.23 3.19 -4.73; Pt 4.01 0.73 -4.71; Pt 2.60 3.20 -4.66; Pt -0.24 4.82 -2.47; Pt 1.16 2.35 -2.40; Pt 2.59 4.82 -2.38; Pt 4.01 2.38 -2.37; Sc 0.83 4.89 -0.02; Al 3.72 3.21 0.01; Al 0.90 1.65 0.01; N -2.71 4.88 0.47; N 2.69 1.75 0.63; N -0.13 3.12 0.63; Al 2.76 1.65 2.51; Al -0.06 3.22 2.51; Sc 2.82 4.89 2.60; N 0.74 4.89 2.97; N 3.79 3.10 3.12; N 0.97 1.76 3.12; Al 3.72 3.21 5.00; Al 0.90 1.66 5.00; Sc 0.82 4.89 5.10; N -2.72 4.89 5.43; N 2.67 1.77 5.62; N -0.14 3.10 5.62; Al 2.75 1.67 7.49; Al -0.07 3.20 7.49; Sc -2.80 4.89 7.58; N 0.74 4.89 7.91; N 3.80 3.10 8.11; N 0.98 1.77 8.11; Al 3.72 3.20 9.99; Al 0.90 1.67 9.99; Sc 0.81 4.89 10.06; N -2.73 4.89 10.39; N 2.67 1.76 10.61; N -0.14 3.11 10.61; Al 2.75 1.66 12.50; Al -0.07 3.21 12.50; Sc 2.82 4.89 12.52; N 0.75 4.89 12.92; N 3.78 3.13 13.09; N 0.96 1.75 13.10; Al 3.71 3.24 14.97; Al 0.90 1.63 14.98; Sc 0.86 4.89 15.09; N -2.70 4.89 15.52; N -0.15 3.08 15.56; N 2.68 1.79 15.57; Al -0.11 3.25 17.40; Al 2.84 1.67 17.41; O 0.69 4.88 17.45; Sc 2.75 4.83 17.78; N 1.03 1.81 17.97; N 3.83 3.09 18.10; N 1.00 1.73 19.38; Pt -1.81 3.29 20.29; Pt 5.16 0.82 20.41; Pt 0.98 3.41 20.44; Pt 2.45 0.84 20.44; Pt 3.83 0.07 22.65; Pt 1.01 0.04 22.70; Pt 2.44 2.52 22.70; Pt -0.41 2.53 22.71"}}, "notes_on_the_results": {"doubts": ["With the film polarised upwards, the top face reacted in the search and isn't abrupt, as the electrode took 1 of the film's N in each cell, against 3 of its cations in a plane.", "With the film polarised downwards, the top face reacted in the search and isn't abrupt, as the electrode took 1 of the film's N in each cell, against 3 of its cations in a plane."]}, "run_times": ["r²SCAN+rVV10 relaxation of the film's bulk crystal in VASP (12 atoms): 1,844 s on 32 vCPUs (AMD EPYC).", "r²SCAN+rVV10, PBEsol, LDA, RPBE, TASK band edges of the film's bulk crystal in VASP (12 atoms): 82 s on 32 vCPUs (Intel Xeon).", "HSE06 band edges of the film's bulk crystal in VASP (12 atoms): 927 s on 32 vCPUs (AMD EPYC).", "r²SCAN+rVV10 Berry phases and PBEsol optical permittivity of the film's bulk crystal in VASP (12 atoms): 672 s on 32 vCPUs (AMD EPYC).", "r²SCAN+rVV10 relaxation of an electrode's bulk crystal in VASP (4 atoms): 309 s on 16 vCPUs (AMD EPYC).", "r²SCAN+rVV10 relaxation and single points of a molecule in VASP (2 atoms): 313 s on 16 vCPUs (AMD EPYC).", "search for an interface's structure with the learned potential PET-MAD, 4 runs (44 to 45 atoms): 221 to 263 s each on 32 vCPUs (AMD EPYC, Intel Xeon).", "first relaxation of a capacitor with the learned potential PET-MAD, 18 runs (56 to 69 atoms): 13 to 96 s each on 8 vCPUs (AMD EPYC, Intel Xeon).", "r²SCAN+rVV10 relaxation of a capacitor in VASP, with steps from PET-MAD, 18 runs (56 to 69 atoms): 628 to 1,345 s each on 32 vCPUs (AMD EPYC, Intel Xeon).", "r²SCAN+rVV10 single point of a capacitor in VASP, with Bader charges by critic2, 3 runs (68 to 69 atoms): 345 to 491 s each on 32 vCPUs (AMD EPYC).", "PBEsol, LDA, RPBE single points of a capacitor in VASP, 3 runs (68 to 69 atoms): 419 to 614 s each on 32 vCPUs (AMD EPYC, Intel Xeon).", "PBEsol single point of a capacitor in VASP, 3 runs (68 to 69 atoms): 347 to 540 s each on 32 vCPUs (AMD EPYC, Intel Xeon).", "r²SCAN+rVV10 single point of a capacitor with spin in VASP, 3 runs (68 to 69 atoms): 1,019 to 1,112 s each on 32 vCPUs (AMD EPYC).", "TASK single point of a capacitor in VASP, 3 runs (68 to 69 atoms): 407 to 538 s each on 32 vCPUs (AMD EPYC, Intel Xeon).", "r²SCAN+rVV10 band edges and Berry phase of a crystal that repeats the film's middle in VASP, 3 runs (12 atoms): 89 to 129 s each on 32 vCPUs (AMD EPYC)."]}